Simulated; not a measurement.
{"formula": "Rb5TcO4F2", "space_group": "Amm2", "property": "relaxed structure and formation energy", "method": {"name": "r²SCAN", "program": "dft", "known_error": "On oxides and halides in our tests, it missed measured formation enthalpies by 0.07 eV per atom and volumes by 1% on average. Its competing phases and elements may have used any of our builds. Put on one zero, their energies agreed within 0.13 meV per atom in nine of ten, but about one magnetic run in fifty ended in another state."}, "notes": ["A learned potential took the relaxation's first steps, and DFT finished it. No distortion of lower symmetry was looked for, except any that an order of spins or orbitals brings, so the crystal may be unstable against one.", "The hull is built from a list of measured and predicted phases of these elements, in the same method. Most of those were relaxed by a learned potential and then loosely by DFT, which in a few left the potential's cell as it was.", "In our tests the cohesive energies of 22 transition metals missed by 0.4 eV per atom on average, and a compound carries its elements' errors in proportion.", "The density takes Tc's mass number as 98.", "A label such as Rb1 counts that element's sites, in the structure's order.", "The formation energy is relative to bcc Rb, hcp Tc, O₂ molecules and F₂ molecules.", "Our list of phases has no other structure of this formula, so none was compared.", "Technetium has no stable isotope, so this crystal is radioactive.", "Its gap is called direct or indirect in the zone of the magnetic cell, which is twice as large as the crystal's primitive cell and folds its bands.", "r²SCAN can choose the wrong magnetic order, or give one to a crystal that really has none."], "caution": "Some of these results are doubtful; see the notes after them.", "structure": {"cell": {"a": 8.082, "b": 10.035, "c": 6.61}, "sites": [["Rb", "2a", 0, 0, 0], ["Rb", "8f", 0.2621, 0.1856, 0.4858], ["Tc", "2b", 0.5, 0, -0.0106], ["O", "4c", 0.316, 0, 0.151], ["O", "4e", 0.5, 0.1434, 0.8161], ["F", "4d", 0, 0.22, 0.7461]], "relaxed_in": "r²SCAN", "before_relaxation": {"source": "a calculated one from the Alexandria database", "space_group": "Amm2", "cell": {"a": 8.044, "b": 10.522, "c": 6.711}, "sites": [["Rb", "2a", 0, 0, 0], ["Rb", "8f", 0.2625, 0.1852, 0.4902], ["Tc", "2b", 0.5, 0, 0.001], ["O", "4c", 0.3155, 0, 0.1681], ["O", "4e", 0.5, 0.1405, 0.8326], ["F", "4d", 0, 0.2114, 0.7547]]}}, "values": {"formation_energy_eV_per_atom": -2.08, "energy_above_hull_meV_per_atom": 20, "cohesive_energy_eV_per_atom": 4.01, "band_gap_eV": 1.2, "gap_is_direct": false, "least_direct_gap_eV": 1.25, "density_g_per_cm3": 3.89, "volume_Å3_per_atom": 22.34, "magnetic_order": "antiferromagnetic", "kind_of_order_is_decided_in_this_method": true, "net_moment_μB_per_formula_unit": 0.0, "dimensions_of_bonding": 3, "is_polar": true, "nearest_neighbours_Å": {"Tc–O": 1.83, "Rb–O": 2.74, "Rb–F": 2.75}, "neighbours": {"Rb1": "2 O at 2.74 Å and 4 F (2 at 2.77 and 2 at 3.25 Å)", "Rb2": "2 F at 2.75 and 2.81 Å and 4 O (3 at 2.81 to 2.94 and 1 at 3.37 Å)", "Tc": "4 O (2 at 1.83 and 2 at 1.84 Å) [TcO₄ tetrahedron, angles 103 to 111°]", "O1": "1 Tc at 1.83 Å and 5 Rb (1 at 2.74, 2 at 2.93 and 2 at 3.37 Å)", "O2": "1 Tc at 1.84 Å and 4 Rb (2 at 2.81 and 2 at 2.94 Å)", "F": "6 Rb (5 at 2.75 to 2.81 and 1 at 3.25 Å)"}, "shortest_distances_of_other_pairs_Å": {"Rb–Rb": 3.55, "Rb–Tc": 3.69}, "lowest_mixture_of_other_formulas": [{"formula": "Rb3TcO4", "space_group": "Pmn2_1", "share_of_atoms": 0.667, "formation_energy_eV_per_atom": -1.715, "structure_is_by_analogy": true}, {"formula": "RbF", "space_group": "Fm-3m", "share_of_atoms": 0.333, "formation_energy_eV_per_atom": -2.87, "structure_is_from": "the Materials Project"}], "energy_above_that_mixture_meV_per_atom": 20}, "notes_on_the_results": {"notes": ["The lowest orders that were compared lie within 1 meV per magnetic atom of each other, so in this method the crystal would order only below about 10 K, if at all, unless other pairs of spins couple more strongly.", "Without a U, the gap in r²SCAN of a compound with moments on an open d shell can be several times too narrow."]}, "run_times": {"relaxation_and_ground_state": ["The learned potential PET-MAD, first guess at the structure, which DFT may not use (12 atoms): 12 s on 4 vCPUs (Intel Xeon).", "r²SCAN single point, 12 runs: from 10 s (12 atoms, 24 k-points, light settings) to 41 s (12 atoms, 144 k-points, spin-polarised) on 4 vCPUs (Intel Xeon), summing to 4.5 min.", "r²SCAN single point, 2 runs (spin-polarised): 10 s (12 atoms, 180 k-points) and 33 s (24 atoms, 90 k-points) on 16 vCPUs (Intel Xeon).", "r²SCAN relaxation (12 atoms, 72 k-points, spin-polarised, 7 steps): 16 s on 16 vCPUs (Intel Xeon).", "r²SCAN single point with band energies, 2 runs (24 atoms, 90 k-points, spin-polarised): 33 s (bands at 75 k-points) and 51 s (bands at 21 k-points) on 16 vCPUs.", "Together these used 57 vCPU-minutes."]}}